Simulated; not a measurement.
{"formula": "K4MgU3O12", "space_group": "Im-3m", "property": "band gap", "method": {"name": "HSE06, without phonons or spin–orbit coupling, but for the values that name the coupling", "program": "dft", "known_error": "In our three tests on gaps that end in an empty f level, HSE06 without spin–orbit coupling lay 0 to 1.1 eV above the measured optical gap."}, "notes": ["Whether the gap is direct is left open, since the calculated cell is nearly 4 copies of a smaller one, whose bands it folds together.", "The change that spin–orbit coupling makes to the gap is from HSE06 made self-consistent with it."], "structure": {"cell": {"a": 8.468}, "sites": [["K", "8c", 0.25, 0.25, 0.25], ["Mg", "2a", 0, 0, 0], ["U", "6b", 0, 0.5, 0.5], ["O", "12d", 0.25, 0, 0.5], ["O", "12e", 0.2657, 0, 0]], "relaxed_in": "r²SCAN", "starting_structure": "a calculated one from the Alexandria database"}, "values": {"band_gap_eV": 4.06, "gap_type": null, "least_direct_gap_eV": null, "band_gap_with_spin_orbit_eV": 3.31}, "ground_state": {"method": "r²SCAN", "program": "dft", "energy_above_hull_meV_per_atom": 16, "band_gap_eV": 2.45, "band_gap_with_spin_orbit_eV": 1.88, "magnetic_order": "none"}, "run_times": {"this_property": ["HSE06 single point with band energies, 2 runs (20 atoms, 3×3×3 k-mesh): 45 s (bands at 2 k-points) and 1.9 min (bands at 4 k-points) on 16 vCPUs (Intel Xeon).", "HSE06+SOC single point with band energies (20 atoms, 3×3×3 k-mesh, bands at 2 k-points): 1.9 min on 32 vCPUs (AMD EPYC).", "Together these used 1.7 vCPU-hours."]}}